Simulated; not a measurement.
{"formula": "VCr2AlB4", "space_group": "Pmmm", "property": "surface energy and work function", "of": {"face": "(0 0 1)", "termination": "half a plane of Al, with Cr at 1.61 Å beneath it as cut"}, "method": {"name": "r²SCAN on a slab", "program": "dft", "known_error": "In our r²SCAN tests on four faces of Fe and Ni, work functions were 0.25 to 1.0 eV too low, and Fe's mean surface energy matched measurement; other magnets' are untested."}, "notes": ["The slab was started in the crystal's magnetic order, and no other was tried at the face.", "The surface stress is rough: in our test on one face of a metal, it went from 0.8 to 1.9 N/m with the mesh and the thickness.", "The moments are sizes, for each element's outermost atoms, however deep those lie. Each is within a sphere whose radius is about 0.4 of its atom's shortest bond, so a change in that bond at the face changes the value by that alone.", "The cut leaves half of one plane on each side, and a face that ends in a whole plane can have very different values.", "The cut breaks 45.7 Cr–Al (2.64 Å) and 11.4 Al–B (2.25 Å) bonds per nm², for the two new faces together.", "The slab is bare and stoichiometric. A learned potential (PET-OMat) chose its cut and starting positions, from which r²SCAN relaxed it. A reconstruction may have been missed, and no other thickness was tried.", "The remaining notes are on the crystal's structure and ground state.", "r²SCAN can give a metal moments that are too large, or that the real one lacks, and can choose the wrong order."], "structure": {"cell": {"a": 2.944, "b": 2.972, "c": 8.084}, "sites": [["V", "1a", 0, 0, 0], ["Cr", "2s", 0.5, 0, 0.301], ["Al", "1g", 0, 0.5, 0.5], ["B", "2r", 0, 0.5, 0.2213], ["B", "2t", 0.5, 0.5, 0.108]], "relaxed_in": "r²SCAN", "starting_structure": "a calculated one, made by putting other elements into a structure from the Materials Project or the Crystallography Open Database and relaxing it with the learned potential PET-OMat", "slab": {"atoms": 64, "thickness_A": 16.2, "surface_cell": {"a": 5.89, "b": 5.94, "gamma": 90.0}}}, "values": {"surface_energy_J_per_m2": 2.46, "work_function_eV": 4.2, "tensile_surface_stress_averaged_over_directions_N_per_m": 0.8, "outer_atoms_move_out_from_slab_middle_A": {"Al": 0.0}, "moment_within_spheres_of_topmost_atoms_μB": {"Cr": 1.93}, "their_moment_within_spheres_in_the_crystal_μB": {"Cr": 1.2}}, "ground_state": {"method": "r²SCAN", "program": "dft", "energy_above_hull_meV_per_atom": 0, "magnetic_order": "antiferromagnetic"}, "notes_on_the_results": {"notes": ["Another cut of this face gives 2.32 J/m², as the mean of its two sides."]}, "run_times": {"this_property": ["The learned potential PET-OMat, first guess at the structure, which DFT may not use (16 atoms): 12 s on 4 vCPUs (Intel Xeon).", "The learned potential PET-OMat, screening and relaxations of candidate slabs, 3 runs (at most 96 atoms): from 34 s (1 face) to 3.0 min (12 faces) on 16 vCPUs (Intel Xeon), summing to 4.4 min.", "r²SCAN relaxation in a fixed cell, 4 runs (spin-polarised, cell with vacuum): from 70 s (32 atoms, 81 k-points, 4 steps) to 3.8 min (64 atoms, 35 k-points, 6 steps) on 16 vCPUs (Intel Xeon), summing to 9.4 min.", "r²SCAN single point, 8 runs (spin-polarised): from 31 s (16 atoms, 1,610 k-points) to 5.9 min (64 atoms, 70 k-points, cell with vacuum) on 16 vCPUs, summing to 17 min.", "Together these used 8.3 vCPU-hours.", "These runs were for 4 cuts of its faces together."]}}